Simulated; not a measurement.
{"series": "Core levels after adsorption of W(CO)6 on monoclinic HfO₂(-111)", "what_changes": "how the surface is ended", "about": "These values are gathered from the members' own records, and the series may have further members that aren't given here. A pair of members is compared in the methods that have both. The methods disagree on it if two put it in opposite orders, each by more than any stated margin, and it's otherwise too close to tell if one is within that margin. Signs are counted likewise. A percentage is null where the mean size is within the margin. Agreement between methods doesn't show that they're right.", "quantities": [{"quantity": "W 4f7/2 binding energy from the clean face's vacuum level, in eV", "methods_and_checks": ["Plane-wave PAW DFT in VASP 6.6.1, as the difference of total energies with and without a core hole, corrected on a surface for the hole's periodic images. Each functional takes the same structure, which r²SCAN+rVV10 in our DFT code relaxed, mostly from a learned potential's proposal. Each element's binding energies are tied to one measured line, so the functionals' agreement on their size shows little, and it's their changes between members that test them. The runs have a frozen core, and on our test molecules r²SCAN's 2p shifts of Al, Si, P and S were on average 6 to 7% larger than all-electron PySCF's, by up to 0.6 eV, and some metals' were off by as large a share or more. A small shift whose initial- and final-state parts nearly cancel can be off by a larger one. A member with unlike atoms of an element gives the sort that its note names. Unless the quantity names an element, that atom can be of another element from one member to the next, as the one that binds comes first. Outside metals each face has its own zero, its vacuum level, so a change of binding energy between faces includes that of their potentials, and spectra wouldn't show it as it stands. Members can differ in their site and coverage, and their own records have the known errors."], "members": [{"member": "bare monoclinic HfO₂(-111)", "note": "4f7/2 of W in W(CO)6, bonded to 6 C; its sort is unchecked against measurements", "r²SCAN": 36.6, "HSE06": 36.39, "PBEsol": 36.5}, {"member": "fluorinated monoclinic HfO₂(-111), with 18.3 F per nm²", "note": "4f7/2 of W in W(CO)6, bonded to 6 C; its sort is unchecked against measurements", "r²SCAN": 37.99, "HSE06": 37.74, "PBEsol": 37.9}, {"member": "hydroxylated monoclinic HfO₂(-111), with 2.3 terminal OH and 2.3 bridging OH per nm²", "note": "4f7/2 of W in W(CO)6, bonded to 6 C; its sort is unchecked against measurements", "r²SCAN": 36.52, "HSE06": 36.3, "PBEsol": 36.42}], "agreement": {"margin": 0.1, "all methods": {"on_each_member's_sign": {"agree": 3, "disagree": 0}, "on_each_pair's_order": {"agree": 2, "disagree": 0, "too_close_to_tell": 1}}, "HSE06 against r²SCAN": {"on_each_member's_sign": {"agree": 3, "disagree": 0}, "on_each_pair's_order": {"agree": 2, "disagree": 0, "too_close_to_tell": 1}, "mean_difference": -0.227, "mean_absolute_difference_as_percent_of_the_mean_size": 0.6, "mean_absolute_difference_in_changes_between_members_as_percent_of_their_mean_size": 2.7}, "PBEsol against r²SCAN": {"on_each_member's_sign": {"agree": 3, "disagree": 0}, "on_each_pair's_order": {"agree": 2, "disagree": 0, "too_close_to_tell": 1}, "mean_difference": -0.0967, "mean_absolute_difference_as_percent_of_the_mean_size": 0.3, "mean_absolute_difference_in_changes_between_members_as_percent_of_their_mean_size": 0.7}}}, {"quantity": "O 1s binding energy from the clean face's vacuum level, in eV", "methods_and_checks": ["Plane-wave PAW DFT in VASP 6.6.1, as the difference of total energies with and without a core hole, corrected on a surface for the hole's periodic images. Each functional takes the same structure, which r²SCAN+rVV10 in our DFT code relaxed, mostly from a learned potential's proposal. Each element's binding energies are tied to one measured line, so the functionals' agreement on their size shows little, and it's their changes between members that test them. The runs have a frozen core, and on our test molecules r²SCAN's 2p shifts of Al, Si, P and S were on average 6 to 7% larger than all-electron PySCF's, by up to 0.6 eV, and some metals' were off by as large a share or more. A small shift whose initial- and final-state parts nearly cancel can be off by a larger one. A member with unlike atoms of an element gives the sort that its note names. Unless the quantity names an element, that atom can be of another element from one member to the next, as the one that binds comes first. Outside metals each face has its own zero, its vacuum level, so a change of binding energy between faces includes that of their potentials, and spectra wouldn't show it as it stands. Members can differ in their site and coverage, and their own records have the known errors."], "members": [{"member": "bare monoclinic HfO₂(-111)", "note": "1s of O in W(CO)6, bonded to C, and to Hf of the surface; the mean of 1 at 536.50 and 2 at 538.29 in r²SCAN; its sort is unchecked against measurements", "r²SCAN": 537.69, "HSE06": 537.67, "PBEsol": 537.71}, {"member": "fluorinated monoclinic HfO₂(-111), with 18.3 F per nm²", "note": "1s of O in W(CO)6, bonded to C, and to Hf of the surface; its sort is unchecked against measurements", "r²SCAN": 539.7, "HSE06": 539.67, "PBEsol": 539.66}, {"member": "hydroxylated monoclinic HfO₂(-111), with 2.3 terminal OH and 2.3 bridging OH per nm²", "note": "1s of O in W(CO)6, bonded to C, and to Hf of the surface; the mean of 1 at 536.51 and 2 at 538.14 in r²SCAN; its sort is unchecked against measurements", "r²SCAN": 537.6, "HSE06": 537.57, "PBEsol": 537.6}], "agreement": {"margin": 0.1, "all methods": {"on_each_member's_sign": {"agree": 3, "disagree": 0}, "on_each_pair's_order": {"agree": 2, "disagree": 0, "too_close_to_tell": 1}}, "HSE06 against r²SCAN": {"on_each_member's_sign": {"agree": 3, "disagree": 0}, "on_each_pair's_order": {"agree": 2, "disagree": 0, "too_close_to_tell": 1}, "mean_difference": -0.0267, "mean_absolute_difference_as_percent_of_the_mean_size": 0.0, "mean_absolute_difference_in_changes_between_members_as_percent_of_their_mean_size": 0.5}, "PBEsol against r²SCAN": {"on_each_member's_sign": {"agree": 3, "disagree": 0}, "on_each_pair's_order": {"agree": 2, "disagree": 0, "too_close_to_tell": 1}, "mean_difference": -0.00667, "mean_absolute_difference_as_percent_of_the_mean_size": 0.0, "mean_absolute_difference_in_changes_between_members_as_percent_of_their_mean_size": 2.9}}}, {"quantity": "C 1s binding energy from the clean face's vacuum level, in eV", "methods_and_checks": ["Plane-wave PAW DFT in VASP 6.6.1, as the difference of total energies with and without a core hole, corrected on a surface for the hole's periodic images. Each functional takes the same structure, which r²SCAN+rVV10 in our DFT code relaxed, mostly from a learned potential's proposal. Each element's binding energies are tied to one measured line, so the functionals' agreement on their size shows little, and it's their changes between members that test them. The runs have a frozen core, and on our test molecules r²SCAN's 2p shifts of Al, Si, P and S were on average 6 to 7% larger than all-electron PySCF's, by up to 0.6 eV, and some metals' were off by as large a share or more. A small shift whose initial- and final-state parts nearly cancel can be off by a larger one. A member with unlike atoms of an element gives the sort that its note names. Unless the quantity names an element, that atom can be of another element from one member to the next, as the one that binds comes first. Outside metals each face has its own zero, its vacuum level, so a change of binding energy between faces includes that of their potentials, and spectra wouldn't show it as it stands. Members can differ in their site and coverage, and their own records have the known errors."], "members": [{"member": "bare monoclinic HfO₂(-111)", "note": "1s of C in W(CO)6, bonded to O and W, and to O of the surface; its own record has a doubt; its sort is unchecked against measurements. Its energy was slow to settle, probably as electrons drifted into a level that the hole pulls down, so every functional's value may include some or all of that transfer.", "r²SCAN": 292.28, "HSE06": 292.6, "PBEsol": 292.27}, {"member": "fluorinated monoclinic HfO₂(-111), with 18.3 F per nm²", "note": "1s of C in W(CO)6, bonded to O and W; its sort is unchecked against measurements", "r²SCAN": 293.28, "HSE06": 293.66, "PBEsol": 293.22}, {"member": "hydroxylated monoclinic HfO₂(-111), with 2.3 terminal OH and 2.3 bridging OH per nm²", "note": "1s of C in W(CO)6, bonded to O and W, and to O of the surface; its own record has a doubt; its sort is unchecked against measurements. Its energy was slow to settle, probably as electrons drifted into a level that the hole pulls down, so every functional's value may include some or all of that transfer.", "r²SCAN": 292.25, "HSE06": 292.56, "PBEsol": 292.23}], "agreement": {"margin": 0.1, "all methods": {"on_each_member's_sign": {"agree": 3, "disagree": 0}, "on_each_pair's_order": {"agree": 2, "disagree": 0, "too_close_to_tell": 1}}, "HSE06 against r²SCAN": {"on_each_member's_sign": {"agree": 3, "disagree": 0}, "on_each_pair's_order": {"agree": 2, "disagree": 0, "too_close_to_tell": 1}, "mean_difference": 0.337, "mean_absolute_difference_as_percent_of_the_mean_size": 0.1, "mean_absolute_difference_in_changes_between_members_as_percent_of_their_mean_size": 6.8}, "PBEsol against r²SCAN": {"on_each_member's_sign": {"agree": 3, "disagree": 0}, "on_each_pair's_order": {"agree": 2, "disagree": 0, "too_close_to_tell": 1}, "mean_difference": -0.03, "mean_absolute_difference_as_percent_of_the_mean_size": 0.0, "mean_absolute_difference_in_changes_between_members_as_percent_of_their_mean_size": 4.9}}}, {"quantity": "shift from the substrate's own line, of a surface atom that the species has changed, in eV", "methods_and_checks": ["Plane-wave PAW DFT in VASP 6.6.1, as the difference of total energies with and without a core hole, corrected on a surface for the hole's periodic images. Each functional takes the same structure, which r²SCAN+rVV10 in our DFT code relaxed, mostly from a learned potential's proposal. Each element's binding energies are tied to one measured line, so the functionals' agreement on their size shows little, and it's their changes between members that test them. The runs have a frozen core, and on our test molecules r²SCAN's 2p shifts of Al, Si, P and S were on average 6 to 7% larger than all-electron PySCF's, by up to 0.6 eV, and some metals' were off by as large a share or more. A small shift whose initial- and final-state parts nearly cancel can be off by a larger one. A member with unlike atoms of an element gives the sort that its note names. Unless the quantity names an element, that atom can be of another element from one member to the next, as the one that binds comes first. Outside metals each face has its own zero, its vacuum level, so a change of binding energy between faces includes that of their potentials, and spectra wouldn't show it as it stands. Members can differ in their site and coverage, and their own records have the known errors."], "members": [{"member": "bare monoclinic HfO₂(-111)", "note": "4f7/2 of surface Hf bonded to 6 O, and to O of the species; its sort is unchecked against measurements", "r²SCAN": 0.18, "HSE06": 0.21, "PBEsol": 0.16}, {"member": "fluorinated monoclinic HfO₂(-111), with 18.3 F per nm²", "note": "4f7/2 of surface Hf bonded to 3 O and 4 F, and to O of the species; its own record has a doubt; its sort is unchecked against measurements. Its energy was slow to settle, probably as electrons drifted into a level that the hole pulls down, so every functional's value may include some or all of that transfer.", "HSE06": 1.0, "PBEsol": 0.92}, {"member": "hydroxylated monoclinic HfO₂(-111), with 2.3 terminal OH and 2.3 bridging OH per nm²", "note": "4f7/2 of surface Hf bonded to 6 O, and to O of the species; its sort is unchecked against measurements", "r²SCAN": 0.09, "HSE06": 0.11, "PBEsol": 0.07}]}]}